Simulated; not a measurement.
{"formula": "Sr2Pt5Zn5", "space_group": "Pmmm", "property": "orbital make-up of the electronic states", "method": {"name": "r²SCAN, with Löwdin's projections of the states", "program": "our DFT code", "known_error": "In our tests on 61 crystals, our DFT code and VASP agreed within 0.05 eV on a centre and 1 point on a share nine times in ten, but another choice of orbitals often changes a share by 10 to 60% of itself, and typically moves a centre by 0.1 eV, or by 0.3 for an early metal's d and 0.7 for a metal's p."}, "notes": ["Our DFT code projects the states on free atoms' orbitals, made orthogonal by Löwdin's method, and our own script averages over energy, so counts and shares are approximate.", "A shell's centre is the mean energy of the middle 80% of its filled states, over all its element's atoms, and its marks are the means around their 10% and 90% points. Its count includes its share of the bonds, so a formally empty shell has one too.", "In our tests against measurement (in arXiv:1505.05245 and arXiv:2007.11150), r²SCAN put the d states of Zn and Cd 1.6 to 3.2 eV too high.", "Energies are from the Fermi level, and states are counted down to −12 eV, or −17 for Zn 3d. A shell may have gaps between its marks, so its centre is a mean and needn't be a level. Weight in a distant band can pull a mark far out, and the centre too.", "Densities of states are of both spins, and are converged to about 5%, except beside narrow peaks and in dips. Those at the Fermi level are averaged over about 0.1 eV, so beside a steep edge they take in its tail.", "The empty d shell of Sr is projected on for the shares, and not for the counts.", "The d shell of Sr is wide enough to take in part of the neighbours' states, so its weight at the Fermi level can be too high.", "These states are calculated without spin–orbit coupling, which would split Pt 5d."], "caution": "Some of these results are doubtful; see the notes after them.", "values": {"filled_shells": {"Pt 5d": {"electrons_per_atom": 9.4, "centre_eV": -3.07, "lower_mark_eV": -5.1, "upper_mark_eV": -1.3}, "Zn 3d": {"electrons_per_atom": 10.0, "centre_eV": -7.45, "lower_mark_eV": -7.9, "upper_mark_eV": -6.8}}, "states_at_the_fermi_level_per_eV_per_atom": 0.31, "mean_states_per_eV_per_atom_in_ranges_from_the_fermi_level": {"−1.5 to 0 eV": 0.52, "−0.3 to 0 eV": 0.3, "0 to 0.3 eV": 0.33, "0 to 1.5 eV": 0.41}, "shares_at_the_fermi_level_percent": {"Pt 5d": 27, "Sr 4d": 21, "Zn 3d": 1, "the rest": 51}, "states_at_the_fermi_level_per_eV_per_atom_of_its_element": {"Sr 4d": 0.38, "Pt 5d": 0.2, "Zn 3d": 0.01}}, "structure": {"cell": {"a": 4.16, "b": 5.455, "c": 9.687}, "sites": [["Sr", "1a", 0, 0, 0], ["Sr", "1g", 0, 0.5, 0.5], ["Pt", "1d", 0.5, 0, 0.5], ["Pt", "2q", 0, 0, 0.3168], ["Pt", "2r", 0, 0.5, 0.1673], ["Zn", "1f", 0.5, 0.5, 0], ["Zn", "4v", 0.5, 0.2493, 0.2528]], "relaxed_in": "r²SCAN", "starting_structure": "a calculated one from the Alexandria database"}, "ground_state": {"method": "r²SCAN", "program": "our DFT code", "energy_above_hull_meV_per_atom": 67, "magnetic_order": "none"}, "notes_on_the_results": {"notes": ["Within 1.5 eV of the Fermi level the density of states, per eV and atom and averaged over about 0.1 eV, is highest (1.16) at the lower end of that range. Within 1.5 eV of the Fermi level it is lowest (0.23) at −0.50 eV.", "The rest of the states lies in shells that aren't named, such as most elements' outer s, or in no orbital, as between the atoms. At the Fermi level it is so large that the named shells are a poor description. Most metals' empty p shells aren't projected on, so their neighbours' counts and shares take in part of that weight."]}, "run_times": {"this_property": ["Our DFT code, r²SCAN single point with density of states, 2 runs (12 atoms, 252 k-points, 1,344-point k-mesh for the density of states): 31 to 58 s each on 16 vCPUs.", "Of these, the runs added for the analysis of the shells (methods run: r²SCAN) used 15 vCPU-minutes.", "Of these, the runs added for the analysis of the Fermi level (methods run: r²SCAN) used 8.3 vCPU-minutes.", "A calculation may also rest on runs that weren't added for it."]}}